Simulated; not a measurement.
{"formula": "La2FeCuN", "space_group": "P4/mmm", "property": "electric field gradients and quadrupole couplings", "method": {"name": "r²SCAN", "program": "dft", "known_error": "In our tests on 74 crystals, none a known magnet or with a U, 83 quadrupole couplings lay typically 10% from the measured ones, but small ones can be far off, and in four salts with nearly degenerate d orbitals Fe's Mössbauer splittings were mostly 1.6 to 3 times too large."}, "notes": ["The gradients are for atoms at rest. Vzz is the tensor's principal value of largest size. A coupling is the size of eQVzz/h, for the isotope's tabulated quadrupole moment Q (Stone, IAEA, INDC(NDS)-0833, 2021).", "The gradients are those of the magnetic state, whose order, uneven filling of the orbitals or slight distortion can give a site a gradient or an asymmetry that the structure's symmetry forbids. Where it makes a site's atoms differ, the largest is given. An NQR line leaves out the hyperfine field of that order, which would split it.", "The remaining notes are on the crystal's structure and ground state.", "r²SCAN can give a metal moments that are too large, or that the real one lacks, and can choose the wrong order.", "r²SCAN puts the magnetic metals Cr, Fe and Co too low in energy beside many of their compounds, so this crystal's energy above the hull may be too high."], "caution": "Some of these results are doubtful; see the notes after them.", "structure": {"cell": {"a": 5.254, "c": 3.655}, "sites": [["La", "2e", 0, 0.5, 0.5], ["Fe", "1a", 0, 0, 0], ["Cu", "1c", 0.5, 0.5, 0], ["N", "1b", 0, 0, 0.5]], "relaxed_in": "r²SCAN", "starting_structure": "a calculated one from the Alexandria database"}, "values": {"sites": {"La": {"Vzz_1e21_V_per_m2": -24.4, "asymmetry": 0.12, "isotope": "139La", "quadrupole_coupling_size_MHz": 121, "highest_NQR_line_MHz": 26.0}, "Fe": {"Vzz_1e21_V_per_m2": -7.55, "asymmetry": 0.0}, "Cu": {"Vzz_1e21_V_per_m2": 0.78, "asymmetry": 0.0, "Vzz_axis": "along c", "isotope": "63Cu", "quadrupole_coupling_size_MHz": 4.15, "highest_NQR_line_MHz": 2.07}, "N": {"Vzz_1e21_V_per_m2": -0.64, "asymmetry": 0.0, "isotope": "14N", "quadrupole_coupling_size_MHz": 0.318, "highest_NQR_line_MHz": 0.239}}}, "ground_state": {"method": "r²SCAN", "program": "dft", "energy_above_hull_meV_per_atom": 99, "magnetic_order": "antiferromagnetic"}, "notes_on_the_results": {"notes": ["At Cu, a coarser mesh of k-points changes the gradient by 10%.", "By Löwdin's projections, Cu's d orbitals hold 9.72 electrons, and dxy + dx²−y² − (dxz + dyz)/2 − dz² is +0.02, with z along the axis of Vzz. These counts move charge from anions to cations, so they compare only between sites with like neighbours, and to about 0.03 electron. A positive imbalance makes Vzz more positive, but uneven p orbitals, which aren't counted, often outweigh it.", "At La, Fe and N, a coarser mesh of k-points may change the gradient by up to a quarter, or by 0.04 × 10²¹ V/m² where it is small."]}, "run_times": {"this_property": ["r²SCAN single point with electric field gradients, 2 runs (10 atoms, spin-polarised): 34 s (864 k-points) and 51 s (1,936 k-points) on 16 vCPUs (AMD EPYC).", "r²SCAN single point (10 atoms, 490 k-points, spin-polarised): 17 s on 16 vCPUs (AMD EPYC).", "Together these used 27 vCPU-minutes."]}}